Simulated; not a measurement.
{"formula": "Co2P2O7", "space_group": "P-1", "property": "band gap", "method": {"name": "HSE06, without phonons or spin–orbit coupling", "program": "dft", "known_error": "In our tests on 44 magnetic insulators of 3d metals, HSE06 missed the measured gap, mostly an edge of absorption, by 0.7 eV on average, and was usually too wide."}, "notes": ["Whether the gap is direct is judged in the zone of the magnetic cell, which is twice as large as the crystal's primitive cell and folds its bands.", "Excitations within a partly filled d shell can absorb light far below this gap.", "The remaining notes are on the crystal's structure and ground state.", "The crystal's structure is within 0.1 Å of space group C2/m.", "r²SCAN+U can choose the wrong magnetic order, or give one to a crystal that really has none.", "With a U, an order of the d orbitals can distort a crystal far more than it really does."], "structure": {"cell": {"a": 4.496, "b": 5.277, "c": 5.306, "alpha": 103.89, "beta": 97.85, "gamma": 98.03}, "sites": [["Co", "2i", 0.4954, 0.3082, 0.6872], ["P", "2i", 0.0926, 0.7794, 0.7837], ["O", "1a", 0, 0, 0], ["O", "2i", 0.2126, 0.379, 0.376], ["O", "2i", 0.2757, 0.6173, 0.9258], ["O", "2i", 0.2803, 0.9233, 0.624]], "relaxed_in": "r²SCAN+U (U = 2.3 eV on Co)", "starting_structure": "a calculated one from the Materials Project"}, "values": {"band_gap_eV": 4.87, "gap_type": "indirect", "least_direct_gap_eV": 4.95, "sizes_of_the_largest_moments_within_atomic_spheres_μB": {"Co": 2.64}}, "ground_state": {"method": "r²SCAN+U", "program": "dft", "energy_above_hull_meV_per_atom": 8, "band_gap_eV": 3.71, "magnetic_order": "antiferromagnetic"}, "notes_on_the_results": {"notes": ["The remaining notes are on the crystal's structure and ground state.", "The crystal's relaxation began in space group C2/m with 11 atoms in the primitive cell, and didn't keep that symmetry.", "The crystal lies 8 meV per atom above another structure of this formula, a measured one (COD 2006658) in space group P2_1/c."]}, "run_times": {"this_property": ["HSE06 single point with band energies (22 atoms, 24 k-points, bands at 2 k-points, spin-polarised): 6.4 min on 16 vCPUs (AMD EPYC)."]}}